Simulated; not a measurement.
{"formula": "ZnCoAl4O8", "space_group": "F-43m", "property": "dielectric response", "method": {"name": "r²SCAN+U (U = 2.3 eV on Co) finite displacements for the vibrations and the Born charges, by forces and Berry phases, and HSE06 perturbation theory for the electronic permittivity, at 0 K, in its magnetic order and averaged over that order's domains", "program": "dft", "known_error": "In our tests of this method on magnetic insulators in which HSE06 gave a value, most of them with a U, the electronic permittivity was typically 5% from the measured one (12 crystals, whose mean errors reached 10%), and the static one typically 7% (15, many measured at room temperature, whose mean errors reached 21%)."}, "notes": ["The indices and the reflectance, at normal incidence, hold well below the gap and above the vibrations, and the polarisability is by Clausius and Mossotti's relation.", "Tensors have x along a and y in the plane of a and b, and a Born tensor is that of the atom at its site's listed position, with a row for each direction of the field. An element's sites are numbered in the structure's order.", "The listed frequencies are harmonic, at Γ and transverse, with each degenerate set given once. Stability away from Γ wasn't calculated.", "The static permittivity is for a cell that keeps its shape, so it leaves out any part from a piezoelectric strain.", "The remaining notes are on the crystal's structure and ground state.", "In our tests on oxides, the gap in r²SCAN with a U missed measured ones by 0.5 eV on average, and was about as often too wide as too narrow.", "r²SCAN+U can choose the wrong magnetic order, or give one to a crystal that really has none."], "caution": "Some of these results are doubtful; see the notes after them.", "values": {"static_permittivity": 8.62, "electronic_permittivity": 3.23, "ionic_permittivity": 5.39, "refractive_index": 1.8, "principal_refractive_indices": [1.796, 1.796, 1.796], "birefringence": 0.0, "reflectance_below_the_gap": 0.081, "electronic_polarisability_Å3_per_formula_unit": 13.5, "static_permittivity_tensor": [[8.62, 0, 0], [0, 8.62, 0], [0, 0, 8.62]], "electronic_permittivity_tensor": [[3.23, 0, 0], [0, 3.23, 0], [0, 0, 3.23]], "born_charges_e": [{"site": "Zn", "mean": 2.07}, {"site": "Co", "mean": 2.09}, {"site": "Al", "mean": 2.96, "tensor": [[2.96, 0.1, 0.1], [0.1, 2.96, 0.1], [0.1, 0.1, 2.96]]}, {"site": "O1", "mean": -2.01, "tensor": [[-2.01, -0.17, -0.17], [-0.17, -2.01, -0.17], [-0.17, -0.17, -2.01]]}, {"site": "O2", "mean": -1.99, "tensor": [[-1.99, -0.13, -0.13], [-0.13, -1.99, -0.13], [-0.13, -0.13, -1.99]]}], "infrared_active_frequencies_cm-1": [198, 231, 481, 511, 551, 649, 658], "permittivity_that_each_adds": [0.08, 0.62, 3.28, 0.27, 0.51, 0.62, 0.02], "other_optical_frequencies_cm-1": [257, 356, 395, 419, 466, 599, 667, 767, 786], "highest_polar_longitudinal_frequency_cm-1": 834}, "structure": {"cell": {"a": 8.093}, "sites": [["Zn", "4a", 0, 0, 0], ["Co", "4c", 0.25, 0.25, 0.25], ["Al", "16e", 0.6249, 0.6249, 0.6249], ["O", "16e", 0.3896, 0.3896, 0.3896], ["O", "16e", 0.8608, 0.8608, 0.8608]], "relaxed_in": "r²SCAN+U (U = 2.3 eV on Co)", "starting_structure": "a calculated one, made by putting other elements into a structure from the Materials Project or the Crystallography Open Database and relaxing it with the learned potential PET-OMat"}, "ground_state": {"method": "r²SCAN+U", "program": "dft", "energy_above_hull_meV_per_atom": 1, "magnetic_order": "antiferromagnetic"}, "notes_on_the_results": {"notes": ["Those differ slightly, which adds to the error of any difference between the runs, and can by itself fail a check.", "Perturbation theory here doesn't take r²SCAN with spin, so the electronic permittivity is HSE06's, on the same structure. The field's k-mesh was a little too coarse. So HSE06's response is corrected by half of the change that PBEsol+U shows from that mesh to a converged one, since HSE06's electronic permittivity changed by about that share in our tests. Uncorrected, the mean electronic permittivity is 3.19.", "Of the 5.39 that the ions add to the mean permittivity, 3.28 comes from the vibration at 481 cm⁻¹ (kinetic energy 58% Al and 39% O), 0.62 from that at 231 cm⁻¹ (46% Co, 22% O, 21% Al and 11% Zn) and 0.62 from that at 649 cm⁻¹ (61% O and 39% Al). The polar vibrations' mean frequency, weighted by what each adds and taken over inverse squares, is 420 cm⁻¹. That leaves out those under 231 cm⁻¹, which together add only 0.08.", "The lowest optical vibration's kinetic energy is 63% Zn and 27% Co, and the highest one's 100% O.", "For comparison, the crystal was relaxed again and calculated wholly in PBEsol, with a U of 3.32 eV on Co. Its volume there is 0.3% larger. Its gap on the k-mesh is then 3.52 eV. That gives a mean electronic permittivity of 3.61 and a static one of 9.17, with the lowest vibration at 192 cm⁻¹. That relaxation, and any run in PBEsol with phonons or Berry phases, count in this record's times, but not in its values."]}, "run_times": {"this_property": ["r²SCAN+U finite-difference Γ-point phonons with their ground state (28 atoms, 36 k-points, spin-polarised): 5.5 min on 16 vCPUs (AMD EPYC).", "r²SCAN+U single point with Berry-phase polarisation, 3 runs (28 atoms, 48 k-points, spin-polarised): 23 to 41 s each on 4 vCPUs (AMD EPYC), summing to 97 s.", "r²SCAN+U single point with Berry-phase polarisation, 14 runs (28 atoms, 48 k-points, spin-polarised): 12 to 21 s each on 16 vCPUs (AMD EPYC), summing to 4.0 min.", "HSE06 single point (28 atoms, 8 k-points, spin-polarised): 72 s on 16 vCPUs (AMD EPYC).", "HSE06 DFPT permittivity and Born charges with their ground state (28 atoms, 8 k-points, spin-polarised): 11 min on 16 vCPUs (AMD EPYC).", "PBEsol+U single point, 3 runs (28 atoms, spin-polarised): from 19 s (36 k-points) to 54 s (150 k-points) on 4 vCPUs (Intel Xeon), summing to 95 s.", "PBEsol+U search for the lowest filling of the orbitals (28 atoms, 8 k-points, spin-polarised, light settings): 24 s on 4 vCPUs (AMD EPYC 7R43).", "PBEsol+U single point (28 atoms, 150 k-points, spin-polarised): 24 s on 4 vCPUs (AMD EPYC).", "PBEsol+U single point with band energies, 3 runs (28 atoms, 150 k-points, spin-polarised): from 16 s (bands at 12 k-points) to 44 s (bands at 66 k-points) on 16 vCPUs (AMD EPYC), summing to 77 s.", "PBEsol+U DFPT permittivity and Born charges with their ground state (28 atoms, 8 k-points, spin-polarised): 90 s on 4 vCPUs (AMD EPYC).", "PBEsol+U DFPT permittivity and Born charges with their ground state (28 atoms, 36 k-points, further k-points of its own for the field's response, spin-polarised): 23 s on 16 vCPUs (AMD EPYC).", "PBEsol+U relaxation (28 atoms, 36 k-points, spin-polarised, 5 steps): 25 s on 4 vCPUs (AMD EPYC).", "PBEsol+U single point with band energies, 3 runs (28 atoms, 150 k-points, spin-polarised): from 53 s (bands at 12 k-points) to 2.1 min (bands at 66 k-points) on 4 vCPUs, summing to 4.5 min.", "PBEsol+U DFPT Γ-point phonons, permittivity and Born charges with their ground state (28 atoms, 36 k-points, further k-points of its own for the field's response, spin-polarised): 98 s on 16 vCPUs (AMD EPYC).", "Together these used 7.3 vCPU-hours."]}}